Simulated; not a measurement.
{"title": "GaCl₃(g) + NH₂* → NH(GaCl₂)* + HCl(g), at a surface Ga atom on GaN(10-10)", "sort": "exchange with a surface group", "process": "epitaxy on GaN from the vapour, or its doping, pretreatment or contamination", "equation": "GaCl₃(g) + NH₂* → NH(GaCl₂)* + HCl(g)", "surface": "GaN(10-10): the unreconstructed m-plane. It is clean but for the reacting site. The site is two bonded surface atoms (Ga and N), of which the first bears NH₂ and the second H. The step takes place at the first of those two atoms. In the equation, * marks a group on the surface.", "molecules": ["gallium trichloride"], "series": [{"series": "exchange with a surface group, as the reaction changes (crystal: GaN; face: (10-10); cover of the other sites: none; other atom's group: H; at a surface Ga atom)", "what_changes": "the reaction", "here": "GaCl₃(g) + NH₂* → NH(GaCl₂)* + HCl(g)"}, {"series": "exchange with a surface group, as the crystal changes (reaction: GaCl₃(g) + NH₂* → NH(GaCl₂)* + HCl(g); face: (10-10); cover of the other sites: none; other atom's group: H)", "what_changes": "the crystal", "here": "GaN, at a surface Ga atom"}], "method": {"slab": "The slab has 6 atomic layers, and was built at the bulk's r²SCAN+rVV10 lattice constants. Its lowest two layers are held, as is the underside's ending of H. The top's reconstruction and cover were chosen, and weren't tested against others. For this record DFT relaxed all but the 48 held atoms of the slab's 116 (Ga₄₈N₄₉H₁₉), in a periodic cell of 12.71 by 10.35 Å at 90° (1.32 nm²) that is 25 Å high.", "dft": "Plane-wave PAW DFT in our DFT code, with a cutoff of 510 eV (around which the plane waves fade out), a 2×2 mesh of k-points shifted from Γ by 0.5 and 0.5 of a step, Gaussian smearing of 0.02 eV and a dipole correction. Each gas is one molecule in a box, at the same cutoff. Structures were converged on r²SCAN+rVV10's own forces, to 0.03 eV/Å unless a doubt says otherwise, by our optimiser, in which a learned potential only chooses the next point. Each energy is then a single point with a search for lower electronic states, magnetic ones included. The values in HSE06-D3(BJ), rev-vdW-DF2, RPBE and ωB97M-V are such single points on r²SCAN+rVV10's structures, and not those methods' own minima or saddles. RPBE has no dispersion term, so can put a state that dispersion binds, as it does a large adsorbed molecule, far too high.", "search": "Paths were searched with the potential PET-MAD (PET-MAD-S 1.6, learned from r²SCAN without spin), with D3(BJ) added. From 2 choices of reacting atoms it relaxed 112 poses with the bonds half made, tried to climb from 18 of them to saddles, and drove the bonds from 10 other starts, and found 4 paths, repeats included. 3 of the lowest paths were then tried in DFT. The record gives one that runs downhill from the gas if there is one, and otherwise the lowest, preferring those without side reactions. Each saddle has a negative curvature in DFT, and was followed down on both sides. A lower path, or another reaction altogether, may exist. Any barrier between the gas and the path's start wasn't searched for in DFT. For the adsorbed gas, DFT also began from a like step's form, with this step's elements put in and relaxed on a learned potential.", "zero_point_terms": "They are harmonic, from the vibrations of 8 atoms at and around the reacting bonds, with all the others held. Each is for r²SCAN+rVV10's own states, and needn't suit a method whose value is between others.", "warnings": "The optimiser's points go through the program's interface for dynamics, which can warn of a trajectory's energy whenever the search jumps to an unrelated structure. A real change of electronic state at a given structure shows against its single point, and is then listed as a doubt."}, "known_errors": ["This sort of step hasn't been checked against measurements. Where 17 of our saddles' energies from the gas were set against experiments, mostly for small molecules on silicon and metals, r²SCAN+rVV10 was off by 0.38 eV on average (70% of their mean size), and too low in 16. On the same structures the error was 0.30 eV (55%) in rev-vdW-DF2, 0.28 eV (51%) in RPBE.", "In 94 random steps of this kind, a second search with two to four times the tries found a path more than 0.1 eV lower, or one with no barrier, in 6, where barriers averaged 1.0 eV. Six slower ones hadn't ended, and neither search can find a mechanism that wasn't among its routes.", "On our structures, mostly of non-metals, VASP's single points repeated 133 of r²SCAN+rVV10's barriers to 0.008 eV on average (1% of their mean size), and 159 reaction energies to 0.012 eV (1%). A finer k-mesh moved such values by under 0.01 eV on average (under 1%), and by 0.17 eV at most.", "Energies are electronic ones, extrapolated to no smearing, with no zero-point, thermal or entropy terms and no spin–orbit coupling. They hold for this slab and coverage, and the slab's size wasn't varied for this case."], "doubts": ["Some of these results are doubtful; see the notes after them."], "reacting_bonds": {"site_and_mechanism": "the two bonds swap partners", "bonds_to_form": ["Ga117–N114", "Cl118–H116"], "bonds_to_break": ["N114–H116"], "bonds_free_to_break_or_stay": ["Ga117–Cl118"]}, "outcome": "Two saddles were found on the path. The path's largest rise is from intermediate 1 to the products apart.", "values": [{"quantity": "barrier", "definition": "The energy of saddle 2 less that of intermediate 1. It's the path's largest rise from a minimum to a later saddle.", "eV": {"r²SCAN+rVV10": 2.69, "HSE06-D3(BJ)": 2.78, "rev-vdW-DF2": 2.47, "RPBE": 2.34, "ωB97M-V": 2.83}, "agreement": "The slab's 4 methods with dispersion span 0.36 eV, or 13% of r²SCAN+rVV10's value.", "zero_point_term_to_add_eV": {"r²SCAN+rVV10": -0.16}}, {"quantity": "saddle's energy from the gas", "definition": "The energy of saddle 2 less that of the reactants apart. It's negative where the saddle lies below the gas's level.", "eV": {"r²SCAN+rVV10": -1.2, "HSE06-D3(BJ)": -1.4, "rev-vdW-DF2": -0.94, "RPBE": 0.14, "ωB97M-V": -1.2}, "agreement": "The slab's 4 methods with dispersion agree on the sign, and span 0.46 eV, or 38% of r²SCAN+rVV10's value. RPBE, without dispersion, has the opposite sign to r²SCAN+rVV10.", "zero_point_term_to_add_eV": {"r²SCAN+rVV10": -0.12}}, {"quantity": "reverse barrier, out of an earlier well", "definition": "The energy of saddle 1 less that of intermediate 1. It's the largest such rise on the way back from the path's end. Intermediate 1 comes before the step's own change is complete, and from the path's end back to it the largest rise is only 0.04 eV in r²SCAN+rVV10.", "eV": {"r²SCAN+rVV10": 0.8, "HSE06-D3(BJ)": 0.83, "rev-vdW-DF2": 0.76, "RPBE": 0.68, "ωB97M-V": 0.82}, "agreement": "The slab's 4 methods with dispersion span 0.07 eV, or 9% of r²SCAN+rVV10's value.", "zero_point_term_to_add_eV": {"r²SCAN+rVV10": 0.0}}, {"quantity": "largest rise", "definition": "Each method's own largest rise from one state to a later one, between the reactants and the products, among the states that it calculated. In r²SCAN+rVV10 it's from intermediate 1 to the products apart.", "eV": {"r²SCAN+rVV10": 2.95, "HSE06-D3(BJ)": 3.04, "rev-vdW-DF2": 2.65, "RPBE": 2.34, "ωB97M-V": 3.0}, "agreement": "The slab's 4 methods with dispersion span 0.39 eV, or 13% of r²SCAN+rVV10's value.", "zero_point_term_to_add_eV": {"r²SCAN+rVV10": -0.18}}, {"quantity": "adsorption energy", "definition": "The energy of the adsorbed complex less that of the reactants apart. It's negative where the gas binds, before it reacts. Only places near the reacting sites were searched.", "eV": {"r²SCAN+rVV10": -3.48, "HSE06-D3(BJ)": -3.71, "rev-vdW-DF2": -3.08, "RPBE": -1.92, "ωB97M-V": -3.58}, "agreement": "The slab's 4 methods with dispersion agree on the sign, and span 0.63 eV, or 18% of r²SCAN+rVV10's value. RPBE, without dispersion, has the same sign as r²SCAN+rVV10.", "zero_point_term_to_add_eV": {"r²SCAN+rVV10": 0.04}}, {"quantity": "reaction energy", "definition": "The energy of the products apart less that of the reactants apart. It's negative where the step releases energy. The surface after was relaxed from this path's end, and may not be in its lowest form.", "eV": {"r²SCAN+rVV10": -0.94, "HSE06-D3(BJ)": -1.15, "rev-vdW-DF2": -0.76, "RPBE": -0.08, "ωB97M-V": -1.03}, "agreement": "The slab's 4 methods with dispersion agree on the sign, and span 0.39 eV, or 41% of r²SCAN+rVV10's value. RPBE, without dispersion, has the same sign as r²SCAN+rVV10.", "zero_point_term_to_add_eV": {"r²SCAN+rVV10": -0.14}}, {"quantity": "reaction energy before anything leaves", "definition": "The energy of the path's end less that of the reactants apart.", "eV": {"r²SCAN+rVV10": -1.25, "HSE06-D3(BJ)": -1.47, "rev-vdW-DF2": -0.99, "RPBE": 0.03, "ωB97M-V": -1.31}, "agreement": "The slab's 4 methods with dispersion agree on the sign, and span 0.48 eV, or 38% of r²SCAN+rVV10's value.", "zero_point_term_to_add_eV": {"r²SCAN+rVV10": -0.11}}, {"quantity": "desorption energy of what leaves", "definition": "The energy of the products apart less that of the path's end. It includes the surface's relaxation afterwards, and no barrier to it was searched for.", "eV": {"r²SCAN+rVV10": 0.3, "HSE06-D3(BJ)": 0.32, "rev-vdW-DF2": 0.23, "RPBE": -0.11, "ωB97M-V": 0.28}, "agreement": "The slab's 4 methods with dispersion agree on the sign, and span 0.09 eV, or 30% of r²SCAN+rVV10's value. RPBE, without dispersion, has the opposite sign to r²SCAN+rVV10.", "zero_point_term_to_add_eV": {"r²SCAN+rVV10": -0.03}}], "rate_constants": {"about": "log₁₀ of rates in s⁻¹ over one saddle at one site, by harmonic transition-state theory. Each takes its method's energies, and r²SCAN+rVV10's quantum vibrations of the atoms that the zero-point terms cover, with those under 50 cm⁻¹ raised to that. The spread is that of the methods with dispersion. It isn't the whole error, since tunnelling, other paths, anharmonic motion and the other atoms' entropy are left out. None is given where a barrier is too low for the theory, or from a molecule that the method binds by under 3kT. They haven't been checked against measurements, and aren't rates of growth or etching.", "tables": [{"of": "From intermediate 1 over saddle 2. The products lie above this saddle, so the whole step can be far slower.", "rates": [{"celsius": 700, "log10_per_second": {"r²SCAN+rVV10": 0.3, "HSE06-D3(BJ)": -0.1, "rev-vdW-DF2": 1.4, "RPBE": 2.2, "ωB97M-V": -0.4}, "spread_in_decades": 1.8}, {"celsius": 900, "log10_per_second": {"r²SCAN+rVV10": 2.6, "HSE06-D3(BJ)": 2.2, "rev-vdW-DF2": 3.5, "RPBE": 4.1, "ωB97M-V": 2.0}, "spread_in_decades": 1.5}, {"celsius": 1100, "log10_per_second": {"r²SCAN+rVV10": 4.2, "HSE06-D3(BJ)": 3.9, "rev-vdW-DF2": 5.0, "RPBE": 5.5, "ωB97M-V": 3.7}, "spread_in_decades": 1.3}]}, {"of": "Backwards from intermediate 1 over saddle 1.", "rates": [{"celsius": 700, "log10_per_second": {"r²SCAN+rVV10": 8.1, "HSE06-D3(BJ)": 8.0, "rev-vdW-DF2": 8.3, "RPBE": 8.7, "ωB97M-V": 8.0}, "spread_in_decades": 0.3}, {"celsius": 900, "log10_per_second": {"r²SCAN+rVV10": 8.8, "HSE06-D3(BJ)": 8.7, "rev-vdW-DF2": 9.0, "RPBE": 9.3, "ωB97M-V": 8.7}, "spread_in_decades": 0.3}, {"celsius": 1100, "log10_per_second": {"r²SCAN+rVV10": 9.3, "HSE06-D3(BJ)": 9.2, "rev-vdW-DF2": 9.5, "RPBE": 9.8, "ωB97M-V": 9.3}, "spread_in_decades": 0.3}]}]}, "notes": ["The search met a form of the surface 0.08 eV below the one that it began from, and energies count from the lower. A state that doesn't share that form may be too high by about as much.", "Where two minima follow each other on the path, the saddle between them wasn't located. They can differ in conformation or in bonding.", "A separate search over sites and conformers found no product of this equation alone that lies more than 0.05 eV below this path's.", "The first path began above the adsorbed complex, and had its top at -0.94 eV from the reactants apart in r²SCAN+rVV10. So the potential also drove the step's bonds from that complex, and DFT tried the lowest of those paths. This record gives the second path. The first's last energy is -0.87 eV."], "states": {"about": "All of these are r²SCAN+rVV10's, unless a key names another method. An atom's number is its place in the cell, and a bonded neighbour is any atom within about 1.3 times the sum of the covalent radii, which at a saddle can be a mere contact. Energies count from the surface before the step, with any arriving gas far away. An imaginary wavenumber is from DFT's curvature along a direction that the optimiser's model gave, so its size is a lower limit. Stiff vibrations are the harmonic ones above 1300 cm⁻¹, of the atoms around the reacting bonds alone. A slab's gap and edges are those of the whole thin slab at its k-points, surface states and underside included, so they aren't the material's own. Those points omit Γ, so they can overstate even the slab's gap, and serve only to compare states. Where a molecule has no bound empty level, its LUMO is a state of its box. The dipole is the whole cell's, and is positive where its positive end is on top.", "in_order": [{"state": "the surface before the step", "is": "a minimum", "lengths_Å": {"N114–H116": 1.02}, "stiff_vibrations_per_cm": [1560, 3439, 3539], "bonded_neighbours_Å": {"N114": "H116 1.02, H115 1.02, Ga2 2.03, Ga3 2.15", "H116": "N114 1.02"}, "bader_charges_e": {"N114": -1.27, "H116": 0.37}, "gap_eV": {"r²SCAN+rVV10": 2.52, "HSE06-D3(BJ)": 3.35}, "band_edges_from_the_vacuum_eV": {"r²SCAN+rVV10": {"highest_filled": -5.25, "lowest_empty": -2.73}, "HSE06-D3(BJ)": {"highest_filled": -5.68, "lowest_empty": -2.33}}, "dipole_e_Å": 0.55}, {"state": "the arriving gas", "is": "a molecule of GaCl₃", "lengths_Å": {"Ga117–Cl118": 2.1}, "bonded_neighbours_Å": {"Ga117": "Cl118 2.10, Cl119 2.10, Cl120 2.10", "Cl118": "Ga117 2.10"}, "bader_charges_e": {"Ga117": 1.61, "Cl118": -0.54}, "homo_lumo_gap_eV": {"r²SCAN+rVV10": 5.66, "HSE06-D3(BJ)": 6.6}}, {"state": "the adsorbed complex", "is": "a minimum off the path, the lowest that was found with the gas whole, which may lie at another site", "energy_eV": -3.48, "lengths_Å": {"Ga117–Cl118": 2.2, "Ga117–N7": 1.9, "Cl120–Ga11": 2.43}, "stiff_vibrations_per_cm": [1568, 3420, 3509], "bonded_neighbours_Å": {"N7": "Ga117 1.90, Ga27 1.94, Ga3 1.96, Ga28 1.98", "Ga11": "N15 1.83, N32 1.94, N31 1.95, Cl120 2.43", "Ga117": "N7 1.90, Cl119 2.17, Cl118 2.20, Cl120 2.27", "Cl118": "Ga117 2.20", "Cl120": "Ga117 2.27, Ga11 2.43"}, "bader_charges_e": {"N7": -1.64, "Ga11": 1.63, "Ga117": 1.65, "Cl118": -0.63, "Cl120": -0.6, "sum over the atoms from the gas": -0.2}, "gap_eV": {"r²SCAN+rVV10": 2.59, "HSE06-D3(BJ)": 3.44}, "dipole_e_Å": -0.07, "other_bonds_since_the_reactants": "N7–Ga117 and Ga11–Cl120 formed"}, {"state": "the path's start", "is": "a minimum", "energy_eV": -3.17, "lengths_Å": {"Ga117–N114": 2.05, "Cl118–H116": 2.92, "N114–H116": 1.01, "Ga117–Cl118": 2.23}, "stiff_vibrations_per_cm": [1576, 3480, 3558], "bonded_neighbours_Å": {"N114": "H116 1.01, H115 1.02, Ga3 1.92, Ga117 2.05", "H116": "N114 1.01", "Ga117": "N7 1.97, N114 2.05, Cl119 2.16, Cl118 2.23, Cl120 2.77", "Cl118": "Ga117 2.23"}, "bader_charges_e": {"N114": -1.31, "H116": 0.4, "Ga117": 1.69, "Cl118": -0.65, "sum over the atoms from the gas": -0.21}, "gap_eV": {"r²SCAN+rVV10": 2.16, "HSE06-D3(BJ)": 3.04}, "dipole_e_Å": -0.44, "other_bonds_since_the_reactants": "N7–Ga117 and Ga11–Cl120 formed, and Ga2–N114 and Ga117–Cl120 parted"}, {"state": "saddle 1", "is": "a saddle", "energy_eV": -3.09, "lengths_Å": {"Ga117–N114": 2.02, "Cl118–H116": 2.73, "N114–H116": 1.01, "Ga117–Cl118": 2.3}, "angles_deg": {"H116–N114–Ga117": 114, "Cl118–Ga117–N114": 87, "N114–H116–Cl118": 94, "Ga117–Cl118–H116": 62}, "imaginary_wavenumber_per_cm": 43, "stiff_vibrations_per_cm": [1573, 3486, 3563], "bonded_neighbours_Å": {"N114": "H116 1.01, H115 1.02, Ga3 1.93, Ga117 2.02", "H116": "N114 1.01", "Ga117": "N7 1.95, N114 2.02, Cl119 2.14, Cl118 2.30", "Cl118": "Ga117 2.30"}, "bader_charges_e": {"N114": -1.31, "H116": 0.42, "Ga117": 1.68, "Cl118": -0.65}, "gap_eV": {"r²SCAN+rVV10": 2.26, "HSE06-D3(BJ)": 3.13}, "dipole_e_Å": -0.32, "other_bonds_since_the_reactants": "N7–Ga117 and Ga11–Cl120 formed, and Ga2–N114 and Ga117–Cl120 parted"}, {"state": "intermediate 1", "is": "a minimum", "energy_eV": -3.89, "lengths_Å": {"Ga117–N114": 1.99, "Cl118–H116": 2.65, "N114–H116": 1.02, "Ga117–Cl118": 4.16}, "stiff_vibrations_per_cm": [1548, 3414, 3527], "bonded_neighbours_Å": {"N114": "H115 1.02, H116 1.02, Ga117 1.99, Ga3 2.04", "H116": "N114 1.02", "Ga117": "N7 1.89, N114 1.99, Cl119 2.18, Cl120 2.26", "Cl118": "Ga2 2.18"}, "bader_charges_e": {"N114": -1.3, "H116": 0.43, "Ga117": 1.67, "Cl118": -0.64}, "gap_eV": {"r²SCAN+rVV10": 2.65, "HSE06-D3(BJ)": 3.49}, "dipole_e_Å": 0.02, "other_bonds_since_the_reactants": "Ga2–Cl118, N7–Ga117 and Ga11–Cl120 formed, and Ga2–N114 parted"}, {"state": "intermediate 2", "is": "a minimum", "energy_eV": -3.87, "lengths_Å": {"Ga117–N114": 2.0, "Cl118–H116": 2.32, "N114–H116": 1.02, "Ga117–Cl118": 4.49}, "other_bonds_since_the_reactants": "Ga2–Cl118, N7–Ga117 and Ga11–Cl120 formed, and Ga2–N114 parted"}, {"state": "saddle 2", "is": "a saddle", "energy_eV": -1.2, "lengths_Å": {"Ga117–N114": 1.97, "Cl118–H116": 1.34, "N114–H116": 1.76, "Ga117–Cl118": 4.28}, "angles_deg": {"H116–N114–Ga117": 109, "Cl118–Ga117–N114": 41, "N114–H116–Cl118": 163, "Ga117–Cl118–H116": 19}, "imaginary_wavenumber_per_cm": 71, "stiff_vibrations_per_cm": [2078, 3440], "bonded_neighbours_Å": {"N114": "H115 1.02, Ga117 1.97, Ga3 2.09, Ga2 2.24", "H116": "Cl118 1.34", "Ga117": "N7 1.92, N114 1.97, Cl119 2.15, Cl120 2.29", "Cl118": "H116 1.34"}, "bader_charges_e": {"N114": -1.43, "H116": 0.37, "Ga117": 1.64, "Cl118": -0.43}, "gap_eV": {"r²SCAN+rVV10": 2.66, "HSE06-D3(BJ)": 3.5}, "dipole_e_Å": -0.15, "other_bonds_since_the_reactants": "N7–Ga117 and Ga11–Cl120 formed"}, {"state": "the path's end", "is": "a minimum", "energy_eV": -1.25, "lengths_Å": {"Ga117–N114": 1.97, "Cl118–H116": 1.3, "N114–H116": 2.07, "Ga117–Cl118": 4.29}, "stiff_vibrations_per_cm": [2614, 3466], "bonded_neighbours_Å": {"N114": "H115 1.02, Ga117 1.97, Ga3 2.09, Ga2 2.10", "H116": "Cl118 1.30", "Ga117": "N7 1.94, N114 1.97, Cl119 2.15, Cl120 2.23", "Cl118": "H116 1.30"}, "bader_charges_e": {"N114": -1.45, "H116": 0.33, "Ga117": 1.66, "Cl118": -0.36}, "gap_eV": {"r²SCAN+rVV10": 2.7, "HSE06-D3(BJ)": 3.53}, "dipole_e_Å": -0.21, "other_bonds_since_the_reactants": "N7–Ga117 formed"}, {"state": "the surface after the step", "is": "a minimum", "lengths_Å": {"Ga117–N114": 1.96}, "stiff_vibrations_per_cm": [3497], "bonded_neighbours_Å": {"N114": "H115 1.02, Ga117 1.96, Ga3 2.06, Ga2 2.06", "Ga117": "N7 1.95, N114 1.96, Cl119 2.15, Cl120 2.24"}, "bader_charges_e": {"N114": -1.43, "Ga117": 1.66}, "gap_eV": {"r²SCAN+rVV10": 2.67, "HSE06-D3(BJ)": 3.5}, "band_edges_from_the_vacuum_eV": {"r²SCAN+rVV10": {"highest_filled": -6.32, "lowest_empty": -3.65}, "HSE06-D3(BJ)": {"highest_filled": -6.77, "lowest_empty": -3.27}}, "dipole_e_Å": -0.17, "other_bonds_since_the_reactants": "N7–Ga117 formed"}, {"state": "the leaving gas", "is": "a molecule of HCl", "lengths_Å": {"Cl118–H116": 1.28}, "stiff_vibrations_per_cm": [2974], "bonded_neighbours_Å": {"H116": "Cl118 1.28", "Cl118": "H116 1.28"}, "bader_charges_e": {"H116": 0.29, "Cl118": -0.29}, "homo_lumo_gap_eV": {"r²SCAN+rVV10": 7.77, "HSE06-D3(BJ)": 8.29}}]}, "structures": {"about": "Positions in Å of the reacting groups and the atoms that hold them, with the vacuum along +z. The slab is periodic in its plane, so two bonded atoms may be printed a cell apart. The minima and saddles are r²SCAN+rVV10's.", "the path's start": "Ga2 4.78 2.62 13.61; Ga3 7.97 2.50 13.85; N7 7.93 4.46 13.97; Ga11 7.93 7.87 13.92; N114 8.06 2.34 15.77; H115 8.92 1.93 16.13; H116 7.30 1.83 16.21; Ga117 7.92 4.38 15.94; Cl118 5.89 4.30 16.84; Cl119 9.66 4.74 17.16; Cl120 7.59 7.13 15.98", "saddle 1": "Ga2 4.81 2.65 13.73; Ga3 8.00 2.46 13.81; N7 7.91 4.43 13.97; Ga11 7.88 7.86 13.92; N114 8.27 2.25 15.71; H115 9.21 1.96 15.96; H116 7.64 1.63 16.19; Ga117 7.82 4.21 15.91; Cl118 5.69 3.53 16.47; Cl119 9.13 4.85 17.48; Cl120 7.16 7.05 15.90", "saddle 2": "Ga2 4.94 2.60 13.92; Ga3 7.82 2.54 13.80; N7 7.94 4.48 13.82; Ga11 7.90 7.86 13.79; N114 6.56 2.77 15.46; H115 6.73 2.07 16.17; H116 5.03 2.92 16.32; Ga117 7.61 4.43 15.71; Cl118 3.73 2.86 16.64; Cl119 9.21 4.01 17.08; Cl120 6.96 6.60 16.05", "the path's end": "Ga2 4.96 2.58 13.94; Ga3 7.80 2.53 13.81; N7 7.90 4.48 13.89; Ga11 7.92 7.91 13.67; N114 6.46 2.68 15.40; H115 6.56 1.95 16.12; H116 4.76 2.95 16.54; Ga117 7.39 4.38 15.76; Cl118 3.47 2.94 16.72; Cl119 9.01 4.03 17.14; Cl120 6.26 6.23 16.27"}, "notes_on_the_results": {"doubts": ["As relaxed, the surface differs from the surface as it was built and described: it has gained 1 Ga–N bond.", "By the path's start, N7–Ga117 and Ga11–Cl120 formed, and Ga117–Cl120 parted too. The equation doesn't show that, and the energies include it.", "The barrier counts from a well 0.41 eV below the whole adsorbed gas, in which a ligand has passed to the surface (Ga2–Cl118 formed). It isn't that of a direct exchange."]}, "run_times": ["relaxations with the learned potential PET-MAD and D3(BJ) (116 atoms): 81 s on 8 vCPUs (AMD EPYC).", "search for the step's paths with the learned potential PET-MAD and D3(BJ) (120 atoms): 3,636 s on 16 vCPUs (AMD EPYC).", "r²SCAN+rVV10 relaxation in our DFT code, with the learned potential PET-MAD choosing the steps, 11 runs (116 to 120 atoms): 56 to 351 s each on 16 vCPUs (AMD EPYC, AMD EPYC 9755, Intel Xeon, Intel Xeon 6975P-C).", "r²SCAN+rVV10 single point in our DFT code, with a search for lower electronic states, 21 runs (116 to 120 atoms): 104 to 375 s each on 16 vCPUs (AMD EPYC, AMD EPYC 9755, Intel Xeon).", "r²SCAN+rVV10 relaxation of a molecule in our DFT code, with the learned potential PET-MAD choosing the steps, 3 runs (2 to 4 atoms): 15 to 18 s each on 8 vCPUs (AMD EPYC, AMD EPYC 9755).", "r²SCAN+rVV10 single point of a molecule in our DFT code, with a search for lower electronic states, 3 runs (2 to 4 atoms): 11 to 33 s each on 8 vCPUs (AMD EPYC, AMD EPYC 9755).", "r²SCAN+rVV10 search for saddles and their ends in our DFT code, with the learned potential PET-MAD choosing the steps, 4 runs (120 atoms): 1,888 to 35,375 s each on 16 vCPUs (AMD EPYC 9755, Intel Xeon).", "search for the lowest product with the learned potential PET-MAD and D3(BJ) (120 atoms): 307 s on 16 vCPUs (Intel Xeon).", "rev-vdW-DF2 single point in our DFT code, with a search for lower electronic states, 3 runs (116 to 118 atoms): 126 to 183 s each on 16 vCPUs (AMD EPYC, AMD EPYC 9755, Intel Xeon).", "RPBE single point in our DFT code, with a search for lower electronic states, 3 runs (116 to 118 atoms): 89 to 140 s each on 16 vCPUs (AMD EPYC, AMD EPYC 9755).", "HSE06-D3(BJ) single point in our DFT code, with a search for lower electronic states, 3 runs (116 to 118 atoms): 22 to 28 s each on one H100.", "ωB97M-V single point in our DFT code, with a search for lower electronic states, 3 runs (116 to 118 atoms): 59 to 68 s each on one H100.", "rev-vdW-DF2 single point of a molecule in our DFT code, with a search for lower electronic states, 3 runs (2 to 4 atoms): 13 to 19 s each on 8 vCPUs (AMD EPYC, AMD EPYC 9755, Intel Xeon).", "RPBE single point of a molecule in our DFT code, with a search for lower electronic states, 3 runs (2 to 4 atoms): 8 to 11 s each on 8 vCPUs (AMD EPYC, AMD EPYC 9755, Intel Xeon).", "HSE06-D3(BJ) single point of a molecule in our DFT code, with a search for lower electronic states, 3 runs (2 to 4 atoms): 15 to 21 s each on 8 vCPUs (AMD EPYC, AMD EPYC 9755, Intel Xeon).", "ωB97M-V single point of a molecule in our DFT code, with a search for lower electronic states, 3 runs (2 to 4 atoms): 21 to 56 s each on 8 vCPUs (AMD EPYC, AMD EPYC 9755).", "rev-vdW-DF2 single points on 5 structures in our DFT code, with a search for lower electronic states (120 atoms): 912 s on 16 vCPUs (AMD EPYC 9755).", "RPBE single points on 5 structures in our DFT code, with a search for lower electronic states (120 atoms): 514 s on 16 vCPUs (Intel Xeon 6975P-C).", "HSE06-D3(BJ) single points on 5 structures in our DFT code, with a search for lower electronic states (120 atoms): 118 s on one H100.", "ωB97M-V single points on 5 structures in our DFT code, with a search for lower electronic states (120 atoms): 309 s on one H100.", "r²SCAN+rVV10 force constants by finite differences in our DFT code, 13 runs (116 to 120 atoms): 304 to 2,087 s each on 16 vCPUs (AMD EPYC, AMD EPYC 9755, Intel Xeon, Intel Xeon 6975P-C).", "r²SCAN+rVV10 force constants by finite differences in our DFT code, 3 runs (2 to 4 atoms): 39 to 50 s each on 8 vCPUs (AMD EPYC, AMD EPYC 9755, Intel Xeon).", "search for paths from the adsorbed complex with the learned potential PET-MAD and D3(BJ) (120 atoms): 2,975 s on 8 vCPUs (AMD EPYC 9755).", "r²SCAN+rVV10 search for a saddle in our DFT code, with the learned potential PET-MAD choosing the steps, 2 runs (120 atoms): 309 to 705 s each on 16 vCPUs (AMD EPYC 9755).", "rev-vdW-DF2 single points on 7 structures in our DFT code, with a search for lower electronic states (120 atoms): 1,334 s on 16 vCPUs (AMD EPYC 9755).", "RPBE single points on 7 structures in our DFT code, with a search for lower electronic states (120 atoms): 1,019 s on 16 vCPUs (AMD EPYC 9755).", "HSE06-D3(BJ) single points on 7 structures in our DFT code, with a search for lower electronic states (120 atoms): 166 s on one H100.", "ωB97M-V single points on 7 structures in our DFT code, with a search for lower electronic states (120 atoms): 430 s on one H100."]}